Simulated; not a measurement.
{"formula": "MgHgS2", "space_group": "R-3m", "property": "band gap under pressure", "method": {"name": "r²SCAN, from cells of slightly less and more volume with the shape and atoms relaxed, at 0 K", "program": "dft", "known_error": "In our tests of r²SCAN on nine mostly stiff crystals without moments, the gap's dE/d ln V was on average 1.0 eV from the measured one and its dE/dP 7 meV per GPa, though a soft crystal's error per GPa can be many times that."}, "notes": ["The slopes leave out spin–orbit coupling, which can change them.", "The remaining notes are on the crystal's structure and ground state.", "The gap in r²SCAN is typically 20 to 30% too narrow, by our tests."], "caution": "Some of these results are doubtful; see the notes after them.", "values": {"gap_slope_with_pressure_meV_per_GPa": null, "gap_slope_with_log_volume_eV": null, "least_direct_gap_slope_with_log_volume_eV": 1.13, "hydrostatic_bulk_modulus_GPa": 42.1}, "structure": {"cell": {"a": 3.943, "c": 21.51}, "sites": [["Mg", "3a", 0, 0, 0], ["Hg", "3b", 0, 0, 0.5], ["S", "6c", 0, 0, 0.3924]], "relaxed_in": "r²SCAN", "starting_structure": "a calculated one from the Alexandria database"}, "ground_state": {"method": "r²SCAN", "program": "dft", "energy_above_hull_meV_per_atom": 68, "band_gap_eV": 1.93, "band_gap_with_spin_orbit_eV": 1.9, "magnetic_order": "none"}, "notes_on_the_results": {"notes": ["With 2% less and more volume (steps of 0.02 in ln V), and the shape and atoms relaxed, the pressure changes by +0.88 and −0.81 GPa, which is a bulk modulus of 42.1 GPa. Each 1% of volume changes a by 0.47% and c by 0.06%.", "The r²SCAN gap changes by −37 meV when squeezed and by +21 meV when stretched. Those make no single slope, as the bottom of the conduction bands moves to another k-point when squeezed. The squeezed side alone gives a dE/d ln V of 1.83 eV and the stretched side 1.07, and neither counts as a result.", "The least direct gap changes by −25 meV when squeezed and by +20 meV when stretched, so its dE/d ln V is 1.13 eV and its dE/dP is −26.8 meV per GPa.", "In this method a strain lowers the structure's energy, so it is mechanically unstable, and these results are for it with its symmetry kept.", "The remaining notes are on the crystal's structure and ground state.", "Another structure of this formula, one from Alexandria in space group Pna2_1, lies 33 meV per atom below the crystal."]}, "run_times": {"this_property": ["r²SCAN relaxation in a fixed cell, 5 runs (4 atoms, 400 k-points): from 5 s (1 step) to 17 s (3 steps) on 4 vCPUs, summing to 39 s.", "r²SCAN single point with band energies, 3 runs (4 atoms, 108 k-points, bands at 49 k-points): 3 s each on 4 vCPUs (AMD EPYC), summing to 9 s.", "Together these used 3.2 vCPU-minutes."]}}